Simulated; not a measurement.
{"formula": "Mg3ZrPd12", "space_group": "P4/mmm", "property": "Bader charges", "method": {"name": "r²SCAN, with Bader's analysis of the density", "program": "our DFT code", "known_error": "In our tests on over 100 crystals, our DFT code's and VASP's mean charges of an element differed by 0.01 e in the median, and by about 0.3 e at most, in perchlorates, where our DFT code's match a calculation with all the electrons."}, "notes": ["Sites are numbered by element in the order of the structure's list, and are given only where an element's atoms differ by 0.05 e or more.", "A Bader charge is not an oxidation state: in a salt it's usually smaller, and in an alloy it also counts how the atoms share the space.", "Our own script averages the atoms' charges, and gives any maximum of the density on a bond between two like atoms of a non-metal or metalloid to those atoms.", "Electrons between the atoms, as in an electride, count as an atom's unless the density has a maximum there."], "structure": {"cell": {"a": 3.97, "c": 15.648}, "sites": [["Mg", "1a", 0, 0, 0], ["Mg", "2g", 0, 0, 0.2466], ["Zr", "1b", 0, 0, 0.5], ["Pd", "1c", 0.5, 0.5, 0], ["Pd", "1d", 0.5, 0.5, 0.5], ["Pd", "2h", 0.5, 0.5, 0.248], ["Pd", "4i", 0, 0.5, 0.1236], ["Pd", "4i", 0, 0.5, 0.3734]], "relaxed_in": "r²SCAN", "starting_structure": "a calculated one from the Alexandria database"}, "values": {"mean_charges_e": {"Mg": 1.62, "Zr": 1.83, "Pd": -0.56}, "charges_of_unlike_sites_e": {"Pd1": -0.52, "Pd2": -0.55, "Pd3": -0.55, "Pd4": -0.56, "Pd5": -0.57}, "mean_basin_volumes_Å3": {"Mg": 5.4, "Zr": 12.2, "Pd": 18.2}}, "ground_state": {"method": "r²SCAN", "program": "our DFT code", "energy_above_hull_meV_per_atom": 12, "magnetic_order": "none"}, "run_times": {"this_property": ["Our DFT code, r²SCAN single point with Bader charges (16 atoms, 864 k-points): 18 s on 16 vCPUs (AMD EPYC)."]}}